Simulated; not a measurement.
{"formula": "Pb4AtBr7", "space_group": "P3m1", "property": "band gap", "method": {"name": "HSE06, without phonons or spin–orbit coupling, but for the values that name the coupling", "program": "dft", "known_error": "In our tests on ten halides of Tl or Pb, HSE06 without spin–orbit coupling missed the measured gap by 0.3 eV on average, either way."}, "notes": ["HSE06's band edges were sought on its k-mesh, at points where the ground state's bands lie at or near their edges, and where its own levels pointed to a narrower gap. So a place that symmetry doesn't fix is usually taken from those bands, and is only rough.", "The change that spin–orbit coupling makes to the gap is from HSE06 made self-consistent with it.", "In our tests on five halides of Tl or Pb, HSE06's gap with the coupling was 0.4 to 1.0 eV narrower than the measured one.", "Coordinates of k are in the reciprocal axes of the conventional cell.", "The remaining notes are on the crystal's structure and ground state.", "Nearly all the compounds of At from which the hull is built are copies of like elements' compounds, so a missing competing phase is likelier than usual.", "Spin–orbit coupling, left out unless a result names it, is strong in At. In our r²SCAN tests it raised four astatides' formation energies by 0.2 eV per At atom, lowered KAtF₄'s by as much, and narrowed the astatides' gaps by up to 0.9 eV."], "caution": "The crystal's structure or ground state is in some doubt; see the notes after the results.", "values": {"band_gap_eV": 2.72, "gap_type": "indirect", "valence_top_at": "near k = (0.1, 0.1, 0.47)", "conduction_bottom_at": "Γ", "least_direct_gap_eV": 2.81, "least_direct_gap_at": "near k = (0, 0.02, 0.02)", "band_gap_with_spin_orbit_eV": 1.35, "gap_type_with_spin_orbit": "direct, or nearly so", "least_direct_gap_with_spin_orbit_eV": 1.35}, "structure": {"cell": {"a": 4.443, "c": 25.43}, "sites": [["Pb", "1a", 0, 0, 0], ["Pb", "1a", 0, 0, 0.2441], ["Pb", "1b", "1/3", "2/3", 0.4864], ["Pb", "1b", "1/3", "2/3", 0.7569], ["At", "1c", "2/3", "1/3", 0.5674], ["Br", "1a", 0, 0, 0.4219], ["Br", "1a", 0, 0, 0.6917], ["Br", "1b", "1/3", "2/3", 0.179], ["Br", "1b", "1/3", "2/3", 0.935], ["Br", "1c", "2/3", "1/3", 0.0644], ["Br", "1c", "2/3", "1/3", 0.3082], ["Br", "1c", "2/3", "1/3", 0.821]], "relaxed_in": "r²SCAN+rVV10", "starting_structure": "a guess, made by putting other elements into another crystal's structure, with its cell estimated from like compounds, by learned potentials and a fit to DFT's volumes"}, "ground_state": {"method": "r²SCAN+rVV10", "program": "dft", "energy_above_hull_meV_per_atom": 38, "band_gap_eV": 2.29, "band_gap_with_spin_orbit_eV": 1.0, "magnetic_order": "none"}, "notes_on_the_results": {"notes": ["The remaining notes are on the crystal's structure and ground state.", "The crystal's relaxation moved far from the starting structure."]}, "run_times": {"this_property": ["HSE06 single point with band energies, 2 runs (12 atoms): 50 s (16 k-points, bands at 2 k-points) and 64 s (25 k-points, bands at 5 k-points) on 16 vCPUs (Intel Xeon).", "HSE06+SOC single point with band energies (12 atoms, 16 k-points, bands at 2 k-points): 3.2 min on 32 vCPUs (Intel Xeon).", "Together these used 2.2 vCPU-hours."]}}